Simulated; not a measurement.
{"formula": "YAgZrS4", "space_group": "Imma", "property": "elastic stiffness", "method": {"name": "r²SCAN, from the stresses under strains of about 1% with the atoms relaxed, at 0 K", "program": "dft", "known_error": "In our tests of r²SCAN on semiconductors and insulators without moments, the bulk modulus was typically 6% from the measured one (167 crystals), and the shear modulus 4%, mostly too high (57)."}, "notes": ["The constants are the independent ones, in Voigt's notation, with x along a and y in the plane of a and b.", "The first three moduli are a polycrystal's, as Hill's means of Reuss's and Voigt's bounds, and they give the sound speeds and the Debye temperature. The hydrostatic bulk modulus is a single crystal's, in the limit of zero pressure. The minimum conductivity is Cahill's estimate of what vibrations alone would carry in the same solid fully disordered, at high temperature, and isn't the crystal's.", "An elastically stable crystal can still have unstable vibrations.", "The remaining notes are on the crystal's structure and ground state.", "r²SCAN puts Cu's and Ag's filled d levels too high, so such a compound's gap is typically 0.6 to 1.1 eV too narrow, and can close."], "structure": {"cell": {"a": 7.612, "b": 7.895, "c": 11.025}, "sites": [["Ag", "4e", 0, 0.25, 0.6283], ["Y", "4a", 0, 0, 0], ["Zr", "4c", 0.25, 0.25, 0.25], ["S", "8h", 0, 0.0256, 0.2485], ["S", "8i", 0.243, 0.25, 0.0181]], "relaxed_in": "r²SCAN", "starting_structure": "a calculated one from the Alexandria database"}, "values": {"bulk_modulus_GPa": 66.8, "shear_modulus_GPa": 24.7, "young_modulus_GPa": 65.9, "poisson_ratio": 0.34, "elastically_stable": true, "elastic_constants_GPa": {"C11": 107, "C12": 40.8, "C13": 50.8, "C22": 101, "C23": 60.0, "C33": 89.6, "C44": 31.0, "C55": 33.1, "C66": 16.8}, "density_g_per_cm3": 4.17, "hydrostatic_bulk_modulus_GPa": 66.8, "bulk_modulus_bounds_GPa": [66.8, 66.8], "shear_modulus_bounds_GPa": [23.4, 26.0], "universal_anisotropy_index": 0.55, "bulk_over_shear_modulus": 2.71, "young_moduli_along_x_y_z_GPa": [77.8, 60.4, 46.2], "linear_compressibilities_along_x_y_z_per_TPa": [5.09, 4.85, 5.03], "longitudinal_sound_speed_km_per_s": 4.89, "transverse_sound_speed_km_per_s": 2.43, "mean_sound_speed_km_per_s": 2.73, "debye_temperature_K": 283, "minimum_lattice_thermal_conductivity_W_per_m_K": 0.66}, "ground_state": {"method": "r²SCAN", "program": "dft", "energy_above_hull_meV_per_atom": 0, "magnetic_order": "none"}, "run_times": {"this_property": ["r²SCAN relaxation in a fixed cell for the elastic constants, 7 runs (14 atoms, 192 k-points): from 20 s (3 steps) to 30 s (4 steps) on 16 vCPUs (AMD EPYC), summing to 3.0 min.", "r²SCAN single point for the elastic constants (14 atoms, 192 k-points): 23 s on 4 vCPUs (AMD EPYC).", "Together these used 49 vCPU-minutes."]}}